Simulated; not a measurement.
{"material": "monolayer MoSSe (S side down) on Fe(110)", "family": "contacts to monolayer semiconductors", "design": {"channel": "S-down-MoSSe", "contact": "Fe", "face": null}, "system": "monolayer MoSSe (S side down) on Fe(110)", "channel": "MoSSe (S side down)", "contact": "Fe", "contact_structure": "bcc", "contact_face": "(110)", "method": "One unstrained sheet on a slab of the contact, relaxed in r²SCAN+rVV10 by our DFT code, with 0.1 eV of Gaussian smearing, from a structure that the learned potential PET-MAD had chosen and relaxed. The free sheet's HSE06 band edges, with spin–orbit shifts from r²SCAN in VASP, are placed by the electrostatic potential at the sheet's innermost atoms. The values are the cells' weighted mean.", "check_against_measurements": {"summary": "Against published spectra of 18 monolayers on clean conductors (such as those of Bruix et al.), hole barriers were 0.20 eV off (root mean square, and 0.64 at worst), and the change from one channel to another 0.13 eV off, while three monolayer transistors' electron barriers (Xing et al. and Liu et al.) were 0.16 to 0.63 eV under the calculated ones. The change from one contact to another is much less sure: in those spectra it was 0.23 eV off, no better than predicting no change (0.20), and in devices, mostly of thicker flakes that were calculated as one sheet, it was 0.34 eV off against 0.42, a gain that rests on one laboratory's series, with only 5 of 14 large calculated changes measured at half their size or more. One more measured contact gave no result, as its relaxation didn't settle. A later comparison, with one spectrum each of MoSSe, WSSe, PtTe₂, phosphorene, arsenene and PbI₂ (such as that of Sakano et al.), was worse: their hole barriers were 0.38 eV off (0.73 for phosphorene), and a change of channel 0.41 eV, against 0.73 for predicting none. Beyond those, only the dichalcogenides of Mo and W, PtSe₂, InSe and GaSe were compared. The other properties, the metallic compounds and most of the other contacts weren't.", "properties": {"electron barrier": {"bar": "missed, with an error of 0.23 eV in a change of contact in spectra, against 0.20 for predicting no change, though it met the bar in devices and, over all the spectra, for a change of channel", "least_change_taken_as_resolved": "0.45 eV"}, "hole barrier": {"bar": "missed, with an error of 0.23 eV in a change of contact in spectra, against 0.20 for predicting no change, though it met the bar in devices and, over all the spectra, for a change of channel", "least_change_taken_as_resolved": "0.45 eV"}}, "failed": {"a barrier's change between two contacts, against spectra": "an error in a change of 0.23 eV, against a bar of 0.40 and 0.20 for predicting no change, though it beat that against devices"}}, "limits": "This is an ideal, clean and static contact to an undoped sheet, unlike a metal that is evaporated straight onto one. The free sheet's edges are moved rigidly, which leaves out the contact's screening of the gap and the mixing of their states. Barriers read from transistors can be far lower. Only pure Fe, Co and Ni have spin, and no charge density wave is looked for, though a contact's free top layer can relax into one. The sheet can shift one thin slab's work function by up to about 0.3 eV.", "notes": ["its edges are moved with the potential at its middle, so once carriers enter a band that lies on one side, the barriers can be off by about 0.3 eV"], "caution": "Some of these results are doubtful; see the notes after them.", "definitions": "The electron barrier is the sheet's conduction edge less the Fermi level, and the hole barrier the Fermi level less its valence edge. The spacing is between the two facing planes of atoms. The work of separation parts the two without letting either relax.", "free_sheet": {"structure": "Janus 2H", "lattice_A": [3.237, 3.237], "ionisation_energy_eV": 6.376, "electron_affinity_eV": 4.429}, "values": {"electron_barrier_eV": 0.64, "hole_barrier_eV": 1.307, "work_function_of_slab_underside_eV": 5.057, "vacuum_level_change_on_adding_sheet_eV": -0.784, "rigid_work_of_separation_J_per_m2": 1.66, "spacing_between_outer_planes_A": 2.1}, "cells": [{"contact_thickness": "5 planes", "contact_strains": [0.0013, -0.0189], "area_A2": 45.36, "weight": 0.5, "values": {"electron_barrier_eV": 0.644, "hole_barrier_eV": 1.304, "work_function_of_slab_underside_eV": 5.058, "vacuum_level_change_on_adding_sheet_eV": -0.784, "rigid_work_of_separation_J_per_m2": 1.673, "spacing_between_outer_planes_A": 2.095}, "largest_force_eV_per_A": 0.015, "structure_from_learned_potential": {"cell_A": [[0.0, 5.606, 0.0], [-8.092, -2.803, 0.0], [0.0, 0.0, 26.645]], "symbols": ["Mo", "S", "Se", "Mo", "S", "Se", "Mo", "S", "Se", "Mo", "S", "Se", "Mo", "S", "Se", "Fe", "Fe", "Fe", "Fe", "Fe", "Fe", "Fe", "Fe", "Fe", "Fe", "Fe", "Fe", "Fe", "Fe", "Fe", "Fe", "Fe", "Fe", "Fe", "Fe", "Fe", "Fe", "Fe", "Fe", "Fe", "Fe", "Fe", "Fe", "Fe", "Fe", "Fe", "Fe", "Fe", "Fe", "Fe", "Fe", "Fe", "Fe", "Fe", "Fe"], "positions_A": [[-12.65, 1.013, 17.933], [-12.645, 2.902, 16.448], [-12.65, 2.91, 19.574], [-9.407, 1.039, 17.972], [-9.357, 2.898, 16.421], [-9.418, 2.92, 19.641], [-11.001, 3.865, 17.927], [-11.022, 5.762, 16.297], [-11.036, 5.706, 19.631], [-6.206, 1.055, 17.92], [-6.179, 2.948, 16.282], [-6.168, 2.897, 19.626], [-7.792, 3.85, 17.974], [-7.848, 5.695, 16.389], [-7.78, 5.724, 19.645], [-6.648, -1.556, 14.328], [-4.591, 0.026, 14.308], [-6.671, 1.567, 14.366], [-0.663, 0.02, 14.338], [-2.597, 1.562, 14.351], [-4.621, 2.802, 14.295], [-0.446, 2.808, 14.278], [-2.588, 4.059, 14.324], [-6.069, 2.803, 12.532], [-4.046, -1.402, 12.532], [-6.069, 0.0, 12.532], [-8.092, 1.402, 12.532], [-2.023, 0.0, 12.532], [-4.046, 1.402, 12.532], [0.0, 1.402, 12.532], [-2.023, 2.803, 12.532], [-6.069, 1.402, 10.617], [-4.046, 2.803, 10.617], [-6.069, -1.402, 10.617], [-8.092, 0.0, 10.617], [-2.023, 4.204, 10.617], [-4.046, 0.0, 10.617], [-8.092, 2.803, 10.617], [-2.023, 1.402, 10.617], [-6.069, 0.0, 8.756], [-4.046, 1.402, 8.756], [-6.069, 2.803, 8.756], [-8.092, -1.402, 8.756], [-2.023, 2.803, 8.756], [-4.046, -1.402, 8.756], [-8.092, 1.402, 8.756], [-2.023, 0.0, 8.756], [-6.069, -1.402, 7.0], [-4.046, 0.0, 7.0], [-6.069, 1.402, 7.0], [-8.092, -2.803, 7.0], [-2.023, 1.402, 7.0], [-4.046, 2.803, 7.0], [-8.092, 0.0, 7.0], [-2.023, 4.204, 7.0]]}, "structure_after_dft": {"cell_A": [[0.0, 5.606, 0.0], [-8.092, -2.803, 0.0], [0.0, 0.0, 26.645]], "symbols": ["Mo", "S", "Se", "Mo", "S", "Se", "Mo", "S", "Se", "Mo", "S", "Se", "Mo", "S", "Se", "Fe", "Fe", "Fe", "Fe", "Fe", "Fe", "Fe", "Fe", "Fe", "Fe", "Fe", "Fe", "Fe", "Fe", "Fe", "Fe", "Fe", "Fe", "Fe", "Fe", "Fe", "Fe", "Fe", "Fe", "Fe", "Fe", "Fe", "Fe", "Fe", "Fe", "Fe", "Fe", "Fe", "Fe", "Fe", "Fe", "Fe", "Fe", "Fe", "Fe"], "positions_A": [[-12.545, 0.931, 18.277], [-12.546, 2.783, 16.724], [-12.557, 2.8, 19.96], [-9.316, 0.931, 18.27], [-9.308, 2.803, 16.658], [-9.319, 2.797, 19.956], [-10.941, 3.734, 18.272], [-10.949, 5.604, 16.66], [-10.937, 5.601, 19.957], [-6.082, 0.923, 18.26], [-6.083, 2.811, 16.645], [-6.082, 2.793, 19.95], [-7.711, 3.734, 18.277], [-7.709, 5.586, 16.724], [-7.7, 5.604, 19.959], [-6.069, -1.405, 14.572], [-4.075, -0.003, 14.535], [-6.069, 1.402, 14.652], [-0.032, 0.01, 14.574], [-2.025, 1.397, 14.625], [-4.012, 2.812, 14.574], [0.03, 2.799, 14.534], [-2.02, 4.199, 14.629], [-6.069, 2.803, 12.557], [-4.046, -1.402, 12.557], [-6.069, 0.0, 12.557], [-8.092, 1.402, 12.557], [-2.023, 0.0, 12.557], [-4.046, 1.402, 12.557], [0.0, 1.402, 12.557], [-2.023, 2.803, 12.557], [-6.069, 1.402, 10.523], [-4.046, 2.803, 10.523], [-6.069, -1.402, 10.523], [-8.092, 0.0, 10.523], [-2.023, 4.204, 10.523], [-4.046, 0.0, 10.523], [-8.092, 2.803, 10.523], [-2.023, 1.402, 10.523], [-6.069, 0.0, 8.494], [-4.046, 1.402, 8.494], [-6.069, 2.803, 8.494], [-8.092, -1.402, 8.494], [-2.023, 2.803, 8.494], [-4.046, -1.402, 8.494], [-8.092, 1.402, 8.494], [-2.023, 0.0, 8.494], [-6.069, -1.402, 6.481], [-4.046, 0.0, 6.481], [-6.069, 1.402, 6.481], [-8.092, -2.803, 6.481], [-2.023, 1.402, 6.481], [-4.046, 2.803, 6.481], [-8.092, 0.0, 6.481], [-2.023, 4.204, 6.481]]}}, {"contact_thickness": "6 planes", "contact_strains": [0.0013, -0.0189], "area_A2": 45.36, "weight": 0.5, "values": {"electron_barrier_eV": 0.637, "hole_barrier_eV": 1.31, "work_function_of_slab_underside_eV": 5.055, "vacuum_level_change_on_adding_sheet_eV": -0.783, "rigid_work_of_separation_J_per_m2": 1.646, "spacing_between_outer_planes_A": 2.105}, "largest_force_eV_per_A": 0.032, "structure_from_learned_potential": {"cell_A": [[0.0, 5.606, 0.0], [-8.092, -2.803, 0.0], [0.0, 0.0, 28.5]], "symbols": ["Mo", "S", "Se", "Mo", "S", "Se", "Mo", "S", "Se", "Mo", "S", "Se", "Mo", "S", "Se", "Fe", "Fe", "Fe", "Fe", "Fe", "Fe", "Fe", "Fe", "Fe", "Fe", "Fe", "Fe", "Fe", "Fe", "Fe", "Fe", "Fe", "Fe", "Fe", "Fe", "Fe", "Fe", "Fe", "Fe", "Fe", "Fe", "Fe", "Fe", "Fe", "Fe", "Fe", "Fe", "Fe", "Fe", "Fe", "Fe", "Fe", "Fe", "Fe", "Fe", "Fe", "Fe", "Fe", "Fe", "Fe", "Fe", "Fe", "Fe"], "positions_A": [[-14.678, 2.412, 19.788], [-14.674, 4.302, 18.303], [-14.678, 4.309, 21.428], [-11.436, 2.438, 19.827], [-11.386, 4.297, 18.276], [-11.447, 4.319, 21.496], [-13.03, 5.264, 19.782], [-13.051, 7.161, 18.15], [-13.065, 7.105, 21.486], [-8.236, 2.454, 19.775], [-8.208, 4.347, 18.136], [-8.196, 4.296, 21.48], [-9.821, 5.25, 19.829], [-9.877, 7.094, 18.244], [-9.809, 7.124, 21.5], [-6.652, -1.404, 16.151], [-4.618, -0.146, 16.18], [-6.62, 1.428, 16.164], [-0.611, 0.166, 16.223], [-2.693, 1.422, 16.194], [-4.628, 2.966, 16.208], [-0.587, 2.647, 16.183], [-2.476, 4.207, 16.133], [-6.069, 2.803, 14.384], [-4.046, -1.402, 14.384], [-6.069, 0.0, 14.384], [-8.092, 1.402, 14.384], [-2.023, 0.0, 14.384], [-4.046, 1.402, 14.384], [0.0, 1.402, 14.384], [-2.023, 2.803, 14.384], [-6.069, 1.402, 12.479], [-4.046, 2.803, 12.479], [-6.069, -1.402, 12.479], [-8.092, 0.0, 12.479], [-2.023, 4.204, 12.479], [-4.046, 0.0, 12.479], [-8.092, 2.803, 12.479], [-2.023, 1.402, 12.479], [-6.069, 0.0, 10.624], [-4.046, 1.402, 10.624], [-6.069, 2.803, 10.624], [-8.092, -1.402, 10.624], [-2.023, 2.803, 10.624], [-4.046, -1.402, 10.624], [-8.092, 1.402, 10.624], [-2.023, 0.0, 10.624], [-6.069, -1.402, 8.759], [-4.046, 0.0, 8.759], [-6.069, 1.402, 8.759], [-8.092, -2.803, 8.759], [-2.023, 1.402, 8.759], [-4.046, 2.803, 8.759], [-8.092, 0.0, 8.759], [-2.023, 4.204, 8.759], [-6.069, 2.803, 7.0], [-4.046, -1.402, 7.0], [-6.069, 0.0, 7.0], [-8.092, 1.402, 7.0], [-2.023, 0.0, 7.0], [-4.046, 1.402, 7.0], [-8.092, -1.402, 7.0], [-2.023, 2.803, 7.0]]}, "structure_after_dft": {"cell_A": [[0.0, 5.606, 0.0], [-8.092, -2.803, 0.0], [0.0, 0.0, 28.5]], "symbols": ["Mo", "S", "Se", "Mo", "S", "Se", "Mo", "S", "Se", "Mo", "S", "Se", "Mo", "S", "Se", "Fe", "Fe", "Fe", "Fe", "Fe", "Fe", "Fe", "Fe", "Fe", "Fe", "Fe", "Fe", "Fe", "Fe", "Fe", "Fe", "Fe", "Fe", "Fe", "Fe", "Fe", "Fe", "Fe", "Fe", "Fe", "Fe", "Fe", "Fe", "Fe", "Fe", "Fe", "Fe", "Fe", "Fe", "Fe", "Fe", "Fe", "Fe", "Fe", "Fe", "Fe", "Fe", "Fe", "Fe", "Fe", "Fe", "Fe", "Fe"], "positions_A": [[-14.611, 2.323, 20.228], [-14.613, 4.177, 18.675], [-14.623, 4.191, 21.912], [-11.382, 2.322, 20.222], [-11.374, 4.197, 18.606], [-11.385, 4.189, 21.908], [-13.007, 5.126, 20.224], [-13.014, 6.995, 18.617], [-13.003, 6.993, 21.909], [-8.15, 2.315, 20.214], [-8.151, 4.202, 18.596], [-8.148, 4.186, 21.903], [-9.776, 5.127, 20.229], [-9.774, 6.978, 18.678], [-9.767, 6.995, 21.913], [-6.033, -1.394, 16.517], [-4.044, -0.006, 16.573], [-6.101, 1.4, 16.48], [-0.002, -0.0, 16.593], [-2.057, 1.409, 16.522], [-4.047, 2.796, 16.562], [-0.004, 2.796, 16.515], [-1.996, 4.199, 16.475], [-6.069, 2.803, 14.494], [-4.046, -1.402, 14.494], [-6.069, 0.0, 14.494], [-8.092, 1.402, 14.494], [-2.023, 0.0, 14.494], [-4.046, 1.402, 14.494], [0.0, 1.402, 14.494], [-2.023, 2.803, 14.494], [-6.069, 1.402, 12.456], [-4.046, 2.803, 12.456], [-6.069, -1.402, 12.456], [-8.092, 0.0, 12.456], [-2.023, 4.204, 12.456], [-4.046, 0.0, 12.456], [-8.092, 2.803, 12.456], [-2.023, 1.402, 12.456], [-6.069, 0.0, 10.419], [-4.046, 1.402, 10.419], [-6.069, 2.803, 10.419], [-8.092, -1.402, 10.419], [-2.023, 2.803, 10.419], [-4.046, -1.402, 10.419], [-8.092, 1.402, 10.419], [-2.023, 0.0, 10.419], [-6.069, -1.402, 8.387], [-4.046, 0.0, 8.387], [-6.069, 1.402, 8.387], [-8.092, -2.803, 8.387], [-2.023, 1.402, 8.387], [-4.046, 2.803, 8.387], [-8.092, 0.0, 8.387], [-2.023, 4.204, 8.387], [-6.069, 2.803, 6.37], [-4.046, -1.402, 6.37], [-6.069, 0.0, 6.37], [-8.092, 1.402, 6.37], [-2.023, 0.0, 6.37], [-4.046, 1.402, 6.37], [-8.092, -1.402, 6.37], [-2.023, 2.803, 6.37]]}}], "notes_on_the_results": {"notes": ["the sheet is polar, so its ionisation energy and affinity are those of the side that faces the contact; on the free sheet's far side the vacuum level differs from that side's by −0.74 eV, in r²SCAN", "the sheet is chemically bound, by over 1 J/m², so mixed states may lie in its gap, and the barriers only say where the free sheet's edges would lie"]}, "run_times": ["starting structure from the learned potential PET-MAD, 2 runs (55 to 63 atoms): 47 to 60 s each on 16 vCPUs (AMD EPYC).", "r²SCAN+rVV10 relaxation in our DFT code, 2 runs (55 to 63 atoms): 680 to 858 s each on 60 vCPUs (AMD EPYC).", "r²SCAN+rVV10 single point in our DFT code, 2 runs (55 to 63 atoms): 405 to 1,179 s each on 60 vCPUs (AMD EPYC, Intel Xeon).", "r²SCAN+rVV10 single points on the whole and its two parts in our DFT code, 2 runs (55 to 63 atoms): 389 to 484 s each on 60 vCPUs (Intel Xeon)."]}